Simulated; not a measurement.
{"material": "P6/mmm LaGa₂(10-11) on I4/m Ti₅Se₄(110)", "family": "joints between two conductors", "design": {"substrate": "Ti5Se4", "film": "LaGa2", "fit": 1}, "method": "One abrupt interface between two stoichiometric slabs in vacuum, at 0 K, with the film strained to the substrate. Indices are on the axes of each space group's standard setting. Each crystal was relaxed beforehand in r²SCAN+rVV10 in VASP. The learned potential PET-MAD ranked its faces and endings, and with D3 chose the arrangement, and but for magnetic metals and some other magnets set the film's thinning and inner displacements and each slab's far face, which DFT holds as they are. r²SCAN+rVV10 in our DFT code (PAW, 480 eV, dipole correction) relaxed up to 6 Å on each side of the interface, and the same atoms of each slab alone, for up to three pairs of endings. The values are those of the pair with the highest work of separation less the cost of its two cuts, which is the potential's less what the bare slabs gain in DFT.", "check_against_measurements": {"summary": "The works were compared with published values for 30 pairs. The 6 pairs of solid elements, whose values rest on estimated surface energies, were 0.27 J/m² off (root mean square), but the 24 of a metal on a carbide, nitride or boride, mostly measured as liquid drops and then raised by 28% (the median by which the solid metals' calculated surface energies exceed their liquids' measured surface tensions), were 1.3 J/m² too high on average, and their differences hardly beat predicting none (1.15 against 1.26 J/m²). The work functions of 41 faces, nearly all of elements, were 0.31 eV off, and 0.11 eV too low on average. Works between other compounds, and the distance, are unchecked. About a fifth of the library was added after this comparison: most of its magnets, ordered alloys and semimetals, every crystal of over 24 atoms, and those with Pr, Nd or a noble gas.", "properties": {"work of separation": {"bar": "missed, with an error in a change of 1.18 J/m², against a bar of 0.45 and 1.44 for predicting no change", "least_change_taken_as_resolved": "1.45 J/m²"}, "contact potential": {"bar": "missed, with an error in a change of 0.41 eV, against a bar of 0.30 and 0.82 for predicting no change", "least_change_taken_as_resolved": "0.45 eV"}}}, "warnings": ["Nothing tests how far the two crystals would react in time, or whether this interface could be grown. Other faces, endings or oxygen contents can give very different values."], "substrate": {"formula": "Ti5Se4", "space_group": "I4/m", "lattice_lengths_A": [9.658, 9.658, 3.485], "face": "(110)", "cells_in_the_ending": 1, "outer_planes_before_relaxing": "TiSe, Se at 0.8 Å, Ti at 1.8 Å, Ti at 2.3 Å", "on_the_relaxed_bare_face": "each element's outermost atom lies at a depth of 0.0 Å for Se and 0.3 Å for Ti", "bare_work_function_eV": 3.62}, "film": {"formula": "LaGa2", "space_group": "P6/mmm", "lattice_lengths_A": [4.283, 4.283, 4.457], "face": "(10-11)", "cells_in_the_ending": 1, "outer_planes_before_relaxing": "Ga, La at 0.5 Å, Ga at 1.0 Å, Ga at 2.9 Å", "on_the_relaxed_bare_face": "each element's outermost atom lies at a depth of 0.0 Å for Ga and 0.2 Å for La", "note": "The lattice lengths are the unstrained crystal's, and the bare levels the strained film's.", "bare_work_function_eV": 3.69}, "fit": "4 cells of LaGa₂(10-11) on 4 of Ti₅Se₄(110), with [1-210] along [1-13], in 95.2 Å² and 132 atoms; the film is strained by +0.5% and −4.6% in the plane and +1.5% along its normal", "values": {"work_of_separation_J_per_m2": 1.14, "shortest_distance_across_A": 2.77, "contact_potential_eV": 0.07}, "standard_errors": {}, "definitions": {"work_of_separation_J_per_m2": "The energy to part the interface into two relaxed slabs, with the film still strained.", "shortest_distance_across_A": "The shortest distance between an atom of the substrate and one of the film.", "contact_potential_eV": "The film's work function less the substrate's, on the bare faces that join."}, "search": ["the learned potential PET-MAD, with D3's dispersion, relaxed 32 placings, and has a work of separation of 1.25 J/m² for this one", "Ti₅Se₄ ends, before relaxing and in one cell of its face, in TiSe, Se at 0.8 Å, Ti at 1.8 Å, Ti at 2.3 Å", "LaGa₂ ends, before relaxing and in one cell of its face, in Ga, La at 0.5 Å, Ga at 1.0 Å, Ga at 2.9 Å"], "other_endings": [], "bonding": "shortest distance across 2.77 Å (Ga–Ti, the film's atom first); contacts within 1.17 times their covalent radii and 0.7 Å of both atoms' shortest: Ga–Ti 6.3 per nm² at 2.77–3.21 Å, Ga–Se 2.1 per nm² at 2.80–2.81 Å, La–Se 9.5 per nm² at 2.95–3.76 Å, La–Ti 4.2 per nm² at 3.21–3.53 Å", "structure": {"cell_A": [[5.227, 6.829, 0.0], [-8.712, 6.829, 0.0], [0.0, 0.0, 40.32]], "symbols": "Se Ti Se Ti Ti Ti Se Ti Se Se Ti Se Ti Ti Ti Se Ti Se Se Ti Se Ti Ti Ti Se Ti Se Se Ti Se Ti Ti Ti Se Ti Se Se Ti Se Ti Ti Ti Se Ti Se Se Ti Se Ti Ti Ti Se Ti Se Se Ti Se Ti Ti Ti Se Ti Se Se Ti Se Ti Ti Ti Se Ti Se Ga La Ga Ga La Ga Ga La Ga Ga La Ga Ga La Ga Ga La Ga Ga La Ga Ga La Ga Ga La Ga Ga La Ga Ga La Ga Ga La Ga Ga La Ga Ga La Ga Ga La Ga Ga La Ga Ga La Ga Ga La Ga Ga La Ga Ga La Ga", "substrate_atoms": 72, "positions_from_the_learned_potential_A": [[-1.74, 8.29, 7.38], [-6.97, 6.42, 7.69], [-3.49, 11.42, 8.13], [-3.48, 9.07, 9.16], [-1.74, 6.84, 9.66], [-1.74, 11.47, 10.07], [-1.74, 9.1, 11.09], [-3.48, 7.28, 11.82], [-3.48, 12.19, 11.87], [-3.48, 8.27, 14.19], [-3.48, 13.21, 14.23], [-1.74, 11.37, 14.91], [-1.72, 9.0, 16.03], [-3.48, 6.8, 16.44], [-3.5, 11.39, 16.79], [-3.55, 9.04, 17.9], [-1.93, 7.29, 18.81], [-1.8, 12.16, 18.51], [1.74, 8.29, 7.38], [-3.49, 6.42, 7.69], [-5.23, 4.59, 8.13], [-0.0, 9.07, 9.16], [1.74, 6.84, 9.66], [-3.48, 4.64, 10.07], [1.74, 9.1, 11.09], [-0.0, 7.28, 11.82], [-5.23, 5.36, 11.87], [-0.01, 8.28, 14.19], [-5.23, 6.37, 14.22], [-3.46, 4.55, 14.97], [1.7, 9.0, 15.99], [0.01, 6.84, 16.45], [-5.24, 4.56, 16.82], [0.01, 9.02, 17.99], [2.0, 7.3, 18.55], [-3.53, 5.28, 18.6], [-5.23, 8.29, 7.38], [3.48, 6.42, 7.69], [1.74, 4.59, 8.13], [-6.97, 9.07, 9.16], [-5.23, 6.84, 9.66], [3.48, 4.64, 10.07], [-5.23, 9.1, 11.09], [-6.97, 7.28, 11.82], [1.74, 5.36, 11.87], [-6.97, 8.3, 14.15], [1.74, 6.39, 14.23], [3.46, 4.56, 14.93], [-5.25, 9.01, 15.94], [-7.0, 6.83, 16.37], [1.74, 4.65, 16.9], [-6.94, 9.08, 17.9], [-5.28, 7.17, 18.48], [3.57, 5.29, 18.62], [-0.0, 1.46, 7.38], [-0.0, 6.42, 7.69], [-1.74, 4.59, 8.13], [-1.74, 2.25, 9.16], [0.0, 0.01, 9.66], [-0.0, 4.64, 10.07], [-0.0, 2.27, 11.09], [3.48, 7.28, 11.82], [-1.74, 5.36, 11.87], [-1.74, 1.47, 14.18], [-1.73, 6.37, 14.25], [0.02, 4.6, 14.97], [0.06, 2.23, 15.95], [3.52, 6.83, 16.43], [-1.68, 4.69, 16.89], [-1.7, 2.33, 17.8], [-0.04, 0.53, 18.6], [0.03, 5.5, 18.8], [2.19, 6.15, 32.94], [-3.55, 13.39, 32.72], [2.71, 8.47, 32.14], [-4.43, 11.34, 30.45], [1.86, 6.41, 29.72], [-3.63, 13.44, 29.33], [3.81, 7.61, 27.45], [-4.33, 11.26, 26.97], [1.91, 6.37, 26.48], [-2.42, 12.51, 24.61], [3.87, 7.63, 24.12], [-4.33, 11.2, 23.66], [2.93, 5.54, 22.04], [-2.5, 12.43, 21.34], [3.52, 7.68, 20.89], [-0.86, 11.27, 32.94], [-3.11, 4.85, 32.72], [-5.56, 6.76, 32.14], [1.23, 9.64, 30.45], [-1.18, 11.53, 29.72], [-3.19, 4.91, 29.33], [-4.47, 5.91, 27.45], [1.33, 9.55, 26.97], [-1.14, 11.49, 26.48], [-2.0, 3.96, 24.64], [-4.39, 5.89, 24.12], [1.35, 9.58, 23.64], [0.04, 10.65, 21.81], [-2.06, 3.96, 20.88], [-4.77, 6.28, 21.06], [-0.42, 2.73, 32.94], [-6.16, 9.98, 32.72], [0.1, 5.05, 32.14], [-7.04, 7.93, 30.45], [-0.75, 3.0, 29.72], [-6.24, 10.03, 29.33], [1.2, 4.2, 27.45], [-6.94, 7.85, 26.97], [-0.7, 2.96, 26.48], [-5.07, 9.06, 24.6], [1.2, 4.12, 24.21], [-6.83, 7.78, 23.39], [0.5, 1.88, 21.41], [-5.03, 9.27, 20.99], [0.91, 4.33, 21.24], [-3.47, 7.86, 32.94], [-0.5, 8.27, 32.72], [-2.95, 10.18, 32.14], [-1.38, 6.22, 30.45], [-3.8, 8.12, 29.72], [-0.58, 8.32, 29.33], [-1.85, 9.32, 27.45], [-1.28, 6.14, 26.97], [-3.75, 8.08, 26.48], [0.66, 7.35, 24.59], [-1.84, 9.29, 24.15], [-1.27, 6.09, 23.59], [-2.53, 7.12, 21.67], [0.52, 7.44, 21.36], [-1.95, 9.42, 20.91]], "relaxed_positions_A": [[-1.74, 8.29, 7.38], [-6.97, 6.42, 7.69], [-3.49, 11.42, 8.13], [-3.48, 9.07, 9.16], [-1.74, 6.84, 9.66], [-1.74, 11.47, 10.07], [-1.74, 9.1, 11.09], [-3.48, 7.28, 11.82], [-3.48, 12.19, 11.87], [-3.46, 8.26, 14.21], [-3.48, 13.21, 14.25], [-1.72, 11.36, 14.92], [-1.7, 9.0, 16.09], [-3.49, 6.79, 16.45], [-3.49, 11.34, 16.78], [-3.57, 9.03, 17.89], [-1.96, 7.3, 18.84], [-1.79, 12.11, 18.53], [1.74, 8.29, 7.38], [-3.49, 6.42, 7.69], [-5.23, 4.59, 8.13], [-0.0, 9.07, 9.16], [1.74, 6.84, 9.66], [-3.48, 4.64, 10.07], [1.74, 9.1, 11.09], [0.0, 7.28, 11.82], [-5.23, 5.36, 11.87], [0.0, 8.27, 14.22], [-5.22, 6.35, 14.25], [-3.45, 4.55, 14.98], [1.71, 9.02, 16.03], [0.02, 6.82, 16.49], [-5.23, 4.47, 16.83], [0.02, 8.97, 18.07], [2.05, 7.27, 18.57], [-3.55, 5.25, 18.62], [-5.23, 8.29, 7.38], [3.48, 6.42, 7.69], [1.74, 4.59, 8.13], [-6.97, 9.07, 9.16], [-5.23, 6.84, 9.66], [3.48, 4.64, 10.07], [-5.23, 9.1, 11.09], [-6.97, 7.28, 11.82], [1.74, 5.36, 11.87], [-6.95, 8.29, 14.16], [1.77, 6.39, 14.24], [3.46, 4.56, 14.93], [-5.25, 9.03, 15.94], [-7.0, 6.81, 16.38], [1.75, 4.6, 16.9], [-6.93, 9.05, 17.9], [-5.29, 7.17, 18.47], [3.59, 5.24, 18.62], [-0.0, 1.46, 7.38], [-0.0, 6.42, 7.69], [-1.74, 4.59, 8.13], [-1.74, 2.25, 9.16], [0.0, 0.01, 9.66], [-0.0, 4.64, 10.07], [-0.0, 2.27, 11.09], [3.48, 7.28, 11.82], [-1.74, 5.36, 11.87], [-1.73, 1.49, 14.2], [-1.73, 6.36, 14.27], [0.03, 4.6, 14.98], [0.06, 2.25, 15.97], [3.54, 6.82, 16.43], [-1.67, 4.66, 16.91], [-1.67, 2.31, 17.83], [-0.02, 0.48, 18.61], [0.02, 5.48, 18.85], [2.05, 6.23, 33.02], [-3.69, 13.48, 32.81], [2.57, 8.56, 32.22], [-4.57, 11.43, 30.54], [1.72, 6.5, 29.8], [-3.77, 13.53, 29.42], [3.66, 7.7, 27.53], [-4.47, 11.35, 27.05], [1.76, 6.46, 26.57], [-2.47, 12.53, 24.64], [3.79, 7.66, 24.15], [-4.38, 11.22, 23.69], [2.94, 5.54, 22.05], [-2.49, 12.41, 21.37], [3.51, 7.68, 20.89], [-1.0, 11.36, 33.02], [-3.25, 4.94, 32.81], [-5.71, 6.85, 32.22], [1.09, 9.72, 30.54], [-1.33, 11.62, 29.8], [-3.34, 4.99, 29.42], [-4.61, 5.99, 27.53], [1.19, 9.64, 27.05], [-1.28, 11.58, 26.57], [-2.07, 4.0, 24.68], [-4.49, 5.93, 24.16], [1.28, 9.62, 23.71], [0.04, 10.61, 21.86], [-2.04, 3.98, 20.98], [-4.71, 6.17, 21.0], [-0.57, 2.82, 33.02], [-6.3, 10.06, 32.81], [-0.04, 5.14, 32.22], [-7.19, 8.02, 30.54], [-0.89, 3.08, 29.8], [-6.39, 10.12, 29.42], [1.05, 4.29, 27.53], [-7.09, 7.93, 27.05], [-0.85, 3.04, 26.57], [-5.15, 9.11, 24.67], [1.11, 4.18, 24.25], [-6.95, 7.85, 23.51], [0.48, 1.86, 21.46], [-5.02, 9.22, 21.07], [0.98, 4.28, 21.19], [-3.62, 7.94, 33.02], [-0.64, 8.36, 32.81], [-3.09, 10.26, 32.22], [-1.53, 6.31, 30.54], [-3.94, 8.2, 29.8], [-0.72, 8.41, 29.42], [-2.0, 9.41, 27.53], [-1.42, 6.22, 27.05], [-3.9, 8.16, 26.57], [0.61, 7.38, 24.62], [-1.9, 9.34, 24.16], [-1.34, 6.13, 23.66], [-2.56, 7.14, 21.76], [0.51, 7.4, 21.38], [-1.93, 9.39, 20.86]], "largest_force_eV_per_A": 0.056}, "run_times": ["structure search with the learned potential PET-MAD and D3 (132 atoms): 185 s on 16 vCPUs (AMD EPYC).", "r²SCAN+rVV10 relaxation of a slab in our DFT code, 3 runs (60 to 132 atoms): 89 to 422 s each on 16 vCPUs (Intel Xeon).", "r²SCAN+rVV10 single point of a slab in our DFT code, 3 runs (60 to 132 atoms): 126 to 811 s each on 16 vCPUs (Intel Xeon)."]}